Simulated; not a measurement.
{"defect": "Cl in place of O", "place": "2.0 Å from the electrode's outer plane at interface 1", "stack": "amorphous Al₂O₃ between TaN(001) electrodes with 4.8 more O per nm²", "series": ["Cl in place of O, in a stack of amorphous Al₂O₃ between TaN(001) electrodes with 4.8 more O per nm², by its depth", "Impurities in place of O at interface 1, in a stack of amorphous Al₂O₃ between TaN(001) electrodes with 4.8 more O per nm², by the element", "Cl in place of O at the interface, for amorphous Al₂O₃ between electrodes, by the electrode"], "model": "The clean cell has 327 atoms and an area of 126 Å², with sides of 11.2 and 11.2 Å. It repeats the electrode and the oxide with no vacuum, so it's a shorted capacitor with two interfaces, whose outer planes of metal are 19.5 Å apart. The electrode is 5 atomic planes of stoichiometric rock-salt TaN(001). It has r²SCAN's lattice. The oxide has 6 O atoms beyond its formula for each interface. So thin a glass lies partly in layers along the electrodes. In r²SCAN this glass's bands lie about 0.4 eV higher in its middle than near its faces, which a charged defect feels, and which the given edges average out. The learned potential PET-MAD melted the oxide and cooled it over 19 ps to its bulk's density, with springs that kept the electrode whole and the layers from mixing. r²SCAN took the lowest of 3 such stacks, tried 28 local disturbances on it (none of the last round lowered it by over 0.06 eV), and relaxed its atoms and period. It is one model, and a real interface has many structures. A barrier comes from a straight line through the oxide's inner potentials, extended towards the metal, though in a glass they can bend. ", "method": "Plane-wave PAW DFT, with waves that fade out about a cutoff of 510 eV and end at 561, a shifted 2×2×1 k-mesh and 0.2 eV of Gaussian smearing, extrapolated to none. The meta-GGA r²SCAN relaxed all the atoms. The screened hybrid HSE06, the meta-GGA LAK and the GGA PBEsol are single points on its structures. Each functional's last run had a search for lower electronic states, and a free spin unless a note says otherwise. A hybrid gives the oxide the widest gap of these, and is the least suited to the metal. The learned potential PET-MAD relaxed 14 starts at this site. r²SCAN relaxed 2 of the resulting forms. Before r²SCAN's lowest form was chosen, another learned potential relaxed 64 distortions of the best so far, which gave no new form to try. The lattice is the clean stack's. Every formation energy includes r²SCAN's step to a 4×4×1 mesh, which is +0.04 eV. The oxide's band edges are its bulk's in the same functional, lined up by the potential at its inner atoms. A glass's lie in the tails of its bands. The cell is neutral, so any charge on the defect comes from the electrodes, whose Fermi level sets it. Every value is for this cell's 8.0 × 10¹³ defects per cm², with no correction to a lone defect. Inside the oxide that density favours smaller charges, lowers a positive defect's levels and raises a negative one's. No value has vibrations or temperature.", "known_errors": "Against 10 measured barriers for electrons, in stacks with stoichiometric interfaces, HSE06 was 1.34 eV off on average (42% of their size), mostly too low. That failed our check, as it did no better between like cases than predicting no change. Against 8 measured barriers for electrons, in stacks with oxidised interfaces, HSE06 was 0.80 eV off on average (25% of their size), mostly too low. That failed our check, as it did no better between like cases than predicting no change. A defect's shift of the barrier had the measured sign in 9 of 9 cases in HSE06, as a median over sites, though 7 of those medians were under 0.1 eV. No formation energy or size of a shift was checked. Where this model's barriers differ from a real gate's, a defect inside the oxide can take another charge there, and its energy differs by about its charge times that. In r²SCAN, doubling the cell's area (at one k-point) lowered the formation energies of charged defects inside the oxide by 0.07 to 0.21 eV in HfO₂ (four cases, averaging 3.5% of their mean size) and by 0.4 to 0.5 eV in SiO₂ (three, 23%). It moved two in amorphous Al₂O₃ by −0.1 and +0.7 eV, the second of which had rebuilt the small cell's glass, and two at an interface by up to 0.06 eV. A harder search, from other random starts, agreed within 0.02 eV in 22 of 23 sampled cases, and lowered one O vacancy in a glass by 1.4 eV (23%). Both used only PET-MAD. Further starts from another learned potential lowered 5 of 50 cases by over 0.1 eV, by a median of 0.4 eV (19%) and up to 4.8, and the method says whether this case had those. No search annealed, so a lower form can still be missed, above all in a glass.", "conventions": "A formation energy exchanges atoms with Cl₂ molecules and O₂ molecules. Edges and peaks count from the Fermi level, and the near atoms' places from the defect, with z rising through the oxide from interface 1 to 2. The barrier runs from the Fermi level to the oxide's conduction edge. The bands' shift fades towards a far electrode because the two are shorted. The barrier's shift follows that of the bands back to the nearer interface, and a positive one raises the electrode's effective work function. A peak is one in the density of Kohn–Sham states on the oxide's atoms near the defect, between −5 and +2.8 eV, and isn't a charge transition level. An orbital of both spins that lay wholly on those atoms would count as two states.", "the_site_in_the_clean_stack_in_r²SCAN": [{"atom": "O190", "bonds_angstrom": ["Al 1.88", "Ta 1.97", "Al 1.98"], "bader_charge": -1.49}], "formation_energy_eV": {"HSE06": 3.56, "LAK": 3.89, "r²SCAN": 3.68, "PBEsol": 3.44}, "shift_of_that_barrier_eV": {"HSE06": -0.18, "LAK": -0.16, "r²SCAN": -0.15, "PBEsol": -0.14}, "agreement_of_the_functionals": {"formation_energy": "the same sign in all, with a spread of 0.45 eV, or 12% of its mean size", "shift_of_the_barrier": "the same sign in all, with a spread of 0.04 eV, or 25% of its mean size"}, "relaxed_structure": {"r²SCAN": {"bonds_angstrom": {"Cl328": {"Al217": 2.21, "Ta128": 2.37, "Al200": 2.61}}, "broken_bonds_angstrom": {"Al185–O304": 2.59}, "largest_move_of_a_host_atom_angstrom": {"within 5 Å": 0.37, "beyond": 0.2}, "near_atoms_angstrom": {"Cl328": [0.0, 0.0, 0.0], "Al217": [0.16, 0.28, 2.18], "Ta128": [0.17, 0.25, -2.35], "Al200": [2.55, 0.56, 0.05], "O254": [0.3, -1.74, 2.05], "O197": [2.1, 0.51, 1.82], "O219": [-1.76, -0.1, 2.22], "N127": [-1.82, -0.37, -2.15], "O192": [-1.43, -2.53, 0.02], "O238": [-2.28, 1.83, -0.16], "O319": [2.61, -1.39, 0.0], "O143": [-0.2, 2.15, 2.06], "O318": [1.86, 2.38, -0.09], "N121": [-0.14, 2.29, -1.98], "Al310": [-2.82, 0.6, 0.94], "N120": [2.35, 0.43, -1.95], "N108": [0.66, -2.07, -2.24]}}}, "electrons": {"HSE06": {"those_edges_as_the_layer_of_defects_shifts_them_eV": {"valence": -4.03, "conduction": 1.41}, "peaks_that_it_adds_in_that_gap": "none found", "bader_electrons_gained_by_the_electrode": 0.46, "bader_charges": {"Cl328": -0.8, "Al217": 2.58, "Ta128": 2.08, "Al200": 2.57}, "their_changes_from_the_clean_stack": {"Al217": -0.01, "Ta128": -0.37, "Al200": -0.01}, "spin_on_the_near_atoms_muB": 0.0, "shift_of_the_oxide's_bands_eV_by_distance_from_that_interface": {"5 Å": -0.12, "7 Å": -0.13, "10 Å": -0.1, "13 Å": -0.08, "16 Å": -0.06}}, "LAK": {"those_edges_as_the_layer_of_defects_shifts_them_eV": {"valence": -3.39, "conduction": 1.09}, "peaks_that_it_adds_in_that_gap": "none found", "bader_electrons_gained_by_the_electrode": 0.46, "bader_charges": {"Cl328": -0.83, "Al217": 2.59, "Ta128": 2.14, "Al200": 2.59}, "their_changes_from_the_clean_stack": {"Al217": -0.01, "Ta128": -0.37, "Al200": -0.01}, "spin_on_the_near_atoms_muB": 0.0, "shift_of_the_oxide's_bands_eV_by_distance_from_that_interface": {"5 Å": -0.11, "7 Å": -0.12, "10 Å": -0.09, "13 Å": -0.07, "16 Å": -0.05}}, "r²SCAN": {"those_edges_as_the_layer_of_defects_shifts_them_eV": {"valence": -3.26, "conduction": 1.11}, "peaks_that_it_adds_in_that_gap": "none found", "bader_electrons_gained_by_the_electrode": 0.45, "bader_charges": {"Cl328": -0.81, "Al217": 2.59, "Ta128": 2.04, "Al200": 2.58}, "their_changes_from_the_clean_stack": {"Al217": -0.01, "Ta128": -0.36, "Al200": -0.01}, "spin_on_the_near_atoms_muB": 0.0, "shift_of_the_oxide's_bands_eV_by_distance_from_that_interface": {"5 Å": -0.11, "7 Å": -0.11, "10 Å": -0.09, "13 Å": -0.07, "16 Å": -0.05}}, "PBEsol": {"those_edges_as_the_layer_of_defects_shifts_them_eV": {"valence": -2.95, "conduction": 0.67}, "peaks_that_it_adds_in_that_gap": "none found", "bader_electrons_gained_by_the_electrode": 0.42, "bader_charges": {"Cl328": -0.78, "Al217": 2.53, "Ta128": 1.91, "Al200": 2.52}, "their_changes_from_the_clean_stack": {"Al217": -0.01, "Ta128": -0.34, "Al200": -0.01}, "spin_on_the_near_atoms_muB": 0.0, "shift_of_the_oxide's_bands_eV_by_distance_from_that_interface": {"5 Å": -0.09, "7 Å": -0.1, "10 Å": -0.08, "13 Å": -0.06, "16 Å": -0.04}}}, "run_times": ["search of the defect's forms with the learned potential PET-MAD (327 atoms): 321 s on 16 vCPUs (AMD EPYC).", "relaxation with r²SCAN, 3 runs (327 atoms): 197 to 1,104 s each on 16 vCPUs (AMD EPYC, Intel Xeon 6975P-C).", "single point with r²SCAN, 4 runs (327 atoms): 277 to 2,108 s each on 32 vCPUs (AMD EPYC, AMD EPYC 9755, Intel Xeon).", "relaxations with a learned potential, and not DFT (327 atoms): 13 s on one shared H100.", "single point with HSE06 (327 atoms): 200 s on one H200.", "single point with HSE06 (327 atoms): 283 s on one H100.", "single point with LAK, 2 runs (327 atoms): 797 to 2,307 s each on 32 vCPUs (AMD EPYC, Intel Xeon).", "single point with PBEsol, 2 runs (327 atoms): 501 to 2,158 s each on 32 vCPUs (AMD EPYC, AMD EPYC 9755)."]}